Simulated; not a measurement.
{"formula": "V2WO8", "space_group": "Cm", "property": "point defect", "of": {"defect": "V on W's site"}, "method": {"name": "DD-RSH-CAM supercell at one k-point, with the atoms held where r²SCAN left them after a search in PBEsol, and corrected for its size", "program": "VASP 6.6.1, with our DFT code for the band gap and the permittivities, and pydefect 0.10.1 for the correction"}, "notes": ["Charges from +3 to −1 were calculated, in a supercell of 99 atoms whose images lie 11.0 Å apart. There, at one mean-value k-point, away from Γ, VASP relaxed 22 defect structures with PBEsol, and then, with r²SCAN, the best at each charge that the defect held. A relaxation stops, often at its first step in the second functional, once it is predicted to gain under 4 meV more in the first or 8 meV in the second, and that gain is counted. One that runs out of steps may have up to 50 meV left. The size correction (after Kumagai and Oba) uses a static permittivity of 6 to 127 by axis.", "Where V has a partly filled d or f shell, its levels are less sure, since its structures and spins come from semilocal functionals, and a hybrid too can misplace such a shell.", "Only the nearest neighbours are listed, so longer bonds may be left out.", "The remaining notes are on the crystal's structure and ground state.", "The gap in r²SCAN is typically 20 to 30% too narrow, by our tests."], "caution": "Some of these results are doubtful; see the notes after them.", "structure": {"cell": {"a": 18.967, "b": 3.665, "c": 4.107, "beta": 90.12}, "sites": [["V", "2a", 0, 0, 0], ["V", "2a", 0.3792, 0, 0.2066], ["W", "2a", 0.1899, 0, 0.0252], ["O", "2a", 0.0007, 0, 0.6158], ["O", "2a", 0.0908, 0, 0.0978], ["O", "2a", 0.1898, 0, 0.6052], ["O", "2a", 0.2884, 0, 0.1023], ["O", "2a", 0.3777, 0, 0.5907], ["O", "2a", 0.4806, 0, 0.0955], ["O", "2a", 0.6894, 0, 0.1147], ["O", "2a", 0.8981, 0, 0.112]], "relaxed_in": "r²SCAN", "starting_structure": "a calculated one from the Alexandria database"}, "values": {"host_band_gap_eV": 3.74, "stable_charges": null, "transition_levels": [{"charges": "+2/0", "above_valence_band_eV": null, "below_conduction_band_eV": null}, {"charges": "0/-1", "above_valence_band_eV": 1.88, "below_conduction_band_eV": 1.87}]}, "ground_state": {"method": "r²SCAN", "program": "our DFT code", "energy_above_hull_meV_per_atom": 25, "magnetic_order": "none"}, "notes_on_the_results": {"notes": ["VASP then ran DD-RSH-CAM on five of the defect's structures and on the perfect cell, with the atoms held. Those are the states that were stable in r²SCAN or might become so, with any other spin that lay lowest in PBEsol but that neither of the two could hold, and the hybrid hasn't tested any other charge. The valence-band top is the perfect cell's highest level, moved by r²SCAN's step from its k-point to the true top, and the gap of 3.7 eV is DD-RSH-CAM's by our DFT code. These values leave out spin–orbit coupling, which hardly changes the ground state's gap. DD-RSH-CAM's share of exact exchange falls from 100% at short range to 19% at long range, which is the inverse of the crystal's electronic permittivity, and is half way between at 0.4 Å. Where a band edge is made of d levels whose shell isn't full, DD-RSH-CAM's gap can be far too wide: by 1 to 3 eV in the monoxides from MnO to NiO (Liu et al., 2020, J. Phys.: Condens. Matter 32, 015502). In our tests it is 0.7 eV too wide in TiO₂, whose shell is empty, and in LiCoO₂, whose cobalt has no moment, it is 6.5 eV where HSE06 gives 4.2.", "The study in r²SCAN has these doubts. The closed shell at a charge of +1 came out unstable beside a stable open one, from whose structure it wasn't started. So a lower form or spin of it may have been missed, and its energy and levels aren't settled. The hybrid ran only on its structures, so a level beside a charge of +1 isn't settled here either.", "As the Fermi level rises through the gap, the defect's charge seems to go from +2 to 0, then −1. (+2/0) isn't settled, and came out 1.70 eV above the valence-band top and 2.05 eV below the conduction-band bottom. It takes more than one electron at once (negative U), and there the charge +1 lies 0.51 eV higher. (0/−1) lies 1.88 eV above the valence-band top and 1.87 eV below the conduction-band bottom.", "Counting from the valence-band top, the study from r²SCAN's energies, in HSE06's gap of 2.7 eV, has (+2/−1) at 0.93 eV. That puts (+2/−1) 1.73 eV below HSE06's conduction-band bottom. Not all of that study's levels are settled.", "At a charge of −1, it has 5 O at 1.63 to 1.88 Å, where W had 5 O at 1.73 to 1.90 Å. At a charge of 0, with one unpaired electron and 85% of the atoms' spin on two O and one V, it has 5 O at 1.63 to 2.09 Å, where W had 5 O at 1.73 to 1.90 Å. At a charge of +2, with one unpaired electron and 84% of the atoms' spin on two O, it has 5 O at 1.70 to 1.97 Å, where W had 5 O at 1.73 to 1.90 Å (of which 1 O is now 2.08 Å away), and lies 0.7 Å off the site, and one O atom has moved 1.0 Å off its site, and two O have formed a bond of 1.33 Å.", "At a charge of 0, DD-RSH-CAM leaves a force of 2.8 eV/Å, net of any in the perfect cell, on an atom, so that state might gain up to some tenths of an eV by relaxing."], "on_the_method": {"known_error": "This sort of defect wasn't checked systematically, but donors' levels deeper than 0.1 eV were 0.4 eV from measured ones on average, and anion vacancies' 0.2 eV."}}, "run_times": {"this_property": ["Our DFT code, r²SCAN DFPT permittivity and Born charges with their ground state (11 atoms, 100 k-points, further k-points of its own for the field's response): 15 s on 16 vCPUs (AMD EPYC).", "Our DFT code, RPA@r²SCAN dielectric matrix at one q-point with its ground state (11 atoms, 6 k-points, 1,281 empty bands, 150 eV screening cutoff): 37 s on 16 vCPUs (AMD EPYC).", "Our DFT code, DD-RSH-CAM single point (11 atoms, 64 k-points): 71 s on 16 vCPUs (AMD EPYC).", "Our DFT code, DD-RSH-CAM's screened stand-in single point with band energies (11 atoms, 64 k-points, bands at 5 k-points): 1.7 min on 16 vCPUs (AMD EPYC).", "Our DFT code, r²SCAN single point (11 atoms, 60 k-points): 7 s on 4 vCPUs (AMD EPYC).", "Our DFT code, HSE06 single point with band energies (11 atoms, 64 k-points, bands at 5 k-points): 89 s on 16 vCPUs (AMD EPYC).", "Our DFT code, r²SCAN single point with band energies (11 atoms, 189 k-points, bands at 4 k-points): 16 s on 4 vCPUs (AMD EPYC).", "Our DFT code, r²SCAN DFPT Γ-point phonons, permittivity and Born charges with their ground state (11 atoms, 100 k-points, further k-points of its own for the field's response): 35 s on 16 vCPUs (AMD EPYC).", "Our DFT code, r²SCAN DFPT Γ-point phonons with their ground state (11 atoms, 432 k-points): 59 s on 16 vCPUs (AMD EPYC).", "pydefect, finite-size charge corrections, 34 runs: 2 to 7 s each on 4 vCPUs, summing to 2.0 min.", "Its runs, timed or not, include those on the perfect crystal, and the semilocal search for the defect's structures."]}}